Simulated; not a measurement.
{"formula": "CaIr2Al9", "space_group": "I4_1/amd", "property": "Bader charges", "method": {"name": "r²SCAN, with Bader's analysis of the density", "program": "our DFT code", "known_error": "In our tests on over 100 crystals, our DFT code's and VASP's mean charges of an element differed by 0.01 e in the median, and by about 0.3 e at most, in perchlorates, where our DFT code's match a calculation with all the electrons."}, "notes": ["Sites are numbered by element in the order of the structure's list, and are given only where an element's atoms differ by 0.05 e or more.", "A Bader charge is not an oxidation state: in a salt it's usually smaller, and in an alloy it also counts how the atoms share the space.", "Our own script averages the atoms' charges, and gives any maximum of the density on a bond between two like atoms of a non-metal or metalloid to those atoms.", "Electrons between the atoms, as in an electride, count as an atom's unless the density has a maximum there.", "The values leave out spin–orbit coupling."], "values": {"mean_charges_e": {"Ca": 1.36, "Ir": -5.51, "Al": 1.07}, "charges_of_unlike_sites_e": {"Al1": 1.52, "Al2": 1.02}, "mean_basin_volumes_Å3": {"Ca": 14.3, "Ir": 40.5, "Al": 11.5}}, "structure": {"origin_choice": 2, "cell": {"a": 10.764, "c": 6.848}, "sites": [["Ca", "4a", 0, 0.75, 0.125], ["Ir", "8d", 0, 0, 0.5], ["Al", "4b", 0, 0.25, 0.375], ["Al", "32i", 0.1226, 0.0502, 0.1844]], "relaxed_in": "r²SCAN", "starting_structure": "a calculated one from the Alexandria database"}, "ground_state": {"method": "r²SCAN", "program": "our DFT code", "energy_above_hull_meV_per_atom": 54, "magnetic_order": "none"}, "run_times": {"this_property": ["Our DFT code, r²SCAN single point with Bader charges (24 atoms, 256 k-points): 35 s on 16 vCPUs (AMD EPYC)."]}}